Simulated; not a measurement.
{"formula": "NpAmO3", "space_group": "Pnma", "property": "Mössbauer parameters", "of": {"nucleus": "237Np"}, "method": {"name": "r²SCAN", "program": "dft", "known_error": "In our tests its isomer shifts missed 6 measured ones by 6 mm/s on average, of a range of 92."}, "notes": ["The parameters are for atoms at rest. They are calculated with harder PAW data than usual. Velocities are for the γ ray of 59.54 keV. They are calculated without the U, on the structure and in the magnetic order that r²SCAN+U gave. The coupling is eQVzz, for the ground level's tabulated quadrupole moment Q of +3886 mb (Stone, IAEA, INDC(NDS)-0833, 2021).", "The isomer shift is against NpAl₂, from the density at the nucleus by a straight line that is fitted to the measured shifts of 6 sites. So few sites, of which only one is in a metal, make the known error itself unsure. The one of Np(VI) was missed by 16 mm/s when it was left out of the fit. We haven't compared this nucleus's calculated couplings with measured ones.", "Spin–orbit coupling is left out, which can move the gradients at and beside Np and Am. In our tests it moved some heavy elements' by next to nothing, and Bi's in Bi₂Se₃ by over half.", "The gradients are those of the magnetic state, whose order, uneven filling of the orbitals or slight distortion can give a site a gradient or an asymmetry that the structure's symmetry forbids.", "The remaining notes are on the crystal's structure and ground state.", "Nearly all the compounds of Am from which the hull is built are copies of like elements' compounds, so a missing competing phase is likelier than usual.", "A partly filled 5f shell has several states in r²SCAN, and a calculation can end in one that is up to 0.1 eV per atom above the lowest, with another gap and another ranking of the magnetic orders. In our tests against measurement, r²SCAN bound trivalent americium too weakly, by about 0.8 eV for each Am atom, and tetravalent by 0.4. So it can make americium divalent where it really isn't.", "The ground state's moments on neptunium and americium are the spins alone, without the orbital moments that spin–orbit coupling brings. The real moments on neptunium and americium, and their order, may be quite different, or they may vanish.", "r²SCAN puts the filled 5f levels of americium too high and the empty ones too low, so the real gap may be much wider than r²SCAN's, as it was by 1.5 to 2 eV in our tests of three dioxides.", "With spin–orbit coupling a gap in r²SCAN+U is usually too narrow, so it needn't be nearer the real one than the gap without.", "r²SCAN+U can choose the wrong magnetic order, or give one to a crystal that really has none."], "caution": "The crystal's structure or ground state is in some doubt; see the notes after the results.", "structure": {"cell": {"a": 6.142, "b": 8.595, "c": 5.95}, "sites": [["Np", "4a", 0, 0, 0], ["Am", "4c", 0.0511, 0.25, 0.4794], ["O", "4c", 0.4474, 0.25, 0.629], ["O", "8d", 0.1993, 0.5705, 0.6975]], "relaxed_in": "r²SCAN+U (U = 1 eV on Np)", "starting_structure": "a guess, made by putting other elements into another crystal's structure, with its cell estimated from like compounds, by learned potentials and a fit to DFT's volumes"}, "values": {"sites": {"Np": {"isomer_shift_mm_per_s": -2, "quadrupole_coupling_mm_per_s": null}}}, "ground_state": {"method": "r²SCAN+U", "program": "dft", "energy_above_hull_meV_per_atom": 22, "magnetic_order": "ferromagnetic"}, "notes_on_the_results": {"notes": ["At Np the calculation gives a quadrupole coupling eQVzz of +30.40 mm/s, from Vzz = +15.5 at 60° to its shortest bond (to O) and η = 0.52, with Vzz in 10²¹ V/m².", "No quadrupole coupling is given as a value, since the f shell may be partly filled, and this calculation can't be relied on for which of its orbitals are filled.", "No hyperfine field is given, since at Np it usually comes mostly from the 5f electrons' orbital moment, which needs spin–orbit coupling.", "The remaining notes are on the crystal's structure and ground state.", "The electrons with a U may settle in several states, and this is the lowest that a search found in this cell."]}, "run_times": {"this_property": ["r²SCAN single point (20 atoms, 36 k-points, spin-polarised): 2.8 min on 4 vCPUs (Intel Xeon).", "r²SCAN single point (20 atoms, 144 k-points, spin-polarised): 48 s on 16 vCPUs (AMD EPYC).", "r²SCAN single point with electric field gradients (20 atoms, 144 k-points, spin-polarised, 800 eV cutoff): 2.5 min on 16 vCPUs (Intel Xeon).", "Together these used 63 vCPU-minutes."]}}